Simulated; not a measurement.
{"step": "Ir(acac)(CO)2* → Ir(CO)2* + acac*", "covered_by": "NH*, 14 in the cell, or 7.7 a nm²", "abbreviations": {"acac": "acetylacetonate, C5H7O2"}, "face": "Ir(211)", "about": "Part of a network of reactions for the thermal atomic layer deposition of Ir on itself. The slab was cut from the crystal at rev-vdW-DF2's lattice (a = 3.859 Å), and is 8.5 Å thick, with its lowest 50% of atoms held. It has (111) terraces three atoms wide, between (100) steps. In rev-vdW-DF2's tests of this slab with Cl, CO and an adatom, a finer k-mesh than the energies' moved an energy of adsorption by up to 0.008 eV (0.4%), a wider cell (where the site was the same) by 0.009 eV (0.5%), and more held layers by 0.02 eV (1.2%), where the percentages are of those energies' mean size.", "method": "Plane-wave PAW DFT in our DFT code. rev-vdW-DF2 made the structures and vibrations, from starts that learned potentials proposed, and r²SCAN+rVV10, optB88-vdW and RPBE are single points on those structures. optB88-vdW is close kin to rev-vdW-DF2, so their agreement shows little. RPBE has no dispersion, so it binds large fragments too weakly, to the slab and to each other. A star marks what is adsorbed. Energies are electronic, with no zero-point energy unless they say so. PET-MAD ran with D3 dispersion. The slab is Ir120, with its lowest 60 atoms held, in a cell of 1.82 nm² by 27.5 Å, with a dipole correction. Its k-mesh is 2×2 shifted for structures and 2×2 shifted for energies, which are extrapolated from a Gaussian smearing of 0.2 eV. Each energy had a search for lower electronic states. rev-vdW-DF2's also tested for a magnet, and the other methods have spin only where it found one. In a bond or a structure the slab's atoms are marked (s) and the layer's (l), and z is from the slab's highest atom under the layer alone. Atoms count as bonded within 1.22 times the sum of their covalent radii plus 0.1 Å, and hollows of different stacking aren't told apart. Wavenumbers are with the slab held still, so by the reduced mass the stretch of a bond to one of its atoms is too low, by up to about half where that atom is much the lighter. The layer is held still too, so the stretch of a heavy atom's bond to one of its light atoms can be several times too low. The layer's copies are spectators, and whatever the equation names is added to them. Every structure has that same count, which stay whole on the slab but are arranged anew, and its energy is taken against the layer alone, as its own search arranged it, which needn't be the lowest way. What is added can squeeze the spectators into the rest of a small cell, which can cost more than on a wide face at this coverage. Only a metal atom that is added, bare or in a complex, may bond to spectators, and not if one of its ligands is their like. Any other bond to one counts as another species, and so as another step. Whether such a layer would form, or last at a process's temperature, isn't tested here. Each reactant and product is at its lowest found, in a cell of its own with the whole layer. But Ir(acac)(CO)2* was sought by landing the free molecule, so a lower form may lie behind a barrier. A path may pass through such a form, and the values still count from the given one.", "the_layer_alone_in_rev-vdW-DF2": {"copies_by_their_bonds": {"N to 2 Ir": 7, "N to 3 Ir": 7}}, "search": "The learned potential PET-MAD began 32 scans, tried tops in 64 further arrangements of the spectators, and refined the lowest. DFT tried 2 of its lowest paths, and a lower one may exist. Moves between sites, of the spectators too, are taken to be faster than the step.", "known_errors": ["Against 15 barriers of small molecules on Ru, Rh, Ir and NiAl, derived from measurements (three are those of functionals that match molecular beams, one of them RPBE), the mean absolute error was 0.41 eV (46% of the mean size) in rev-vdW-DF2, 0.50 (55%) in r²SCAN+rVV10, 0.35 (39%) in optB88-vdW and 0.16 (18%) in RPBE. On average rev-vdW-DF2 put the 7 from the gas 0.56 eV (77%) too low, the 5 splittings on the surface 0.29 eV (31%) too low and the 3 recombinations 0.28 eV (22%) too high. In rev-vdW-DF2, 29 differences between them of over 0.2 eV (0.87 on average) were 58% off, and 86% had the right sign. So rev-vdW-DF2 missed our pass mark (0.2 eV and 25%, with differences under 50% off and 85% right in sign). RPBE met it. Trends between faces are barely tested. No measured case had a halogen, a precursor or a large ligand, or was on Mo or a silicide.", "In all 26 whole reactions that were checked against tabulated enthalpies (of metal halides, carbonyls and RuO₄), all four methods put the way from the gaseous precursor to the film too far uphill, by a mean 1.6 to 1.9 eV a molecule (47% to 57% of the mean size). Their spread doesn't show this error, and how it's shared among the steps is unknown.", "That check is of clean faces. Among spectators only two values were checked, water's binding among O on Ru and CO's barrier to burning among O on Rh (with 0.44 of a layer, against the measured 0.5), and the mean absolute error was 0.18 eV (20% of the mean size) in rev-vdW-DF2, 0.33 (37%) in r²SCAN+rVV10, 0.18 (21%) in optB88-vdW and 0.27 (30%) in RPBE. These are too few for a pass.", "A lower arrangement may exist. A fragment that is no step's reactant has seldom had such a start.", "Of 161 random states and tops on covered faces, a search twice as long from another seed found one lower by over 0.1 eV for 29 (18%), by 1.12 eV at most, and only a higher one for 25. It found one for 1 of the 2 that had none.", "In 14 random cases with no spin in the narrower cells, VASP's r²SCAN+rVV10 gave the saddles' heights over their two ends within 0.008 eV of this program's on average (1.0% of their mean size), and 0.04 eV at worst."], "outcome": "The top is a saddle that was converged on DFT's forces, with a negative curvature along its mode. DFT relaxations from its two sides gave the structures before and after it. Those could stop at 0.05 eV/Å, so either may be a shelf and no true minimum.", "top_above_the_reactants_eV": {"covered": {"rev-vdW-DF2": 0.33, "r²SCAN+rVV10": 0.38, "optB88-vdW": 0.28, "RPBE": 0.17, "range": "0.21 eV, 72% of their mean size (0.10 eV without RPBE)"}, "clean": {"rev-vdW-DF2": 0.06, "r²SCAN+rVV10": 0.1, "optB88-vdW": 0.04, "RPBE": -0.08}}, "top_above_the_free_molecule_eV": {"covered": {"rev-vdW-DF2": -1.86, "r²SCAN+rVV10": -2.5, "optB88-vdW": -1.7, "RPBE": 1.05, "range": "3.55 eV, 200% of their mean size (0.80 eV without RPBE)", "signs": "differ, but only by RPBE's"}, "clean": {"rev-vdW-DF2": -4.3, "r²SCAN+rVV10": -4.99, "optB88-vdW": -4.21, "RPBE": -2.05}}, "rise_of_the_top_from_the_clean_face_eV": {"rev-vdW-DF2": 2.44, "r²SCAN+rVV10": 2.49, "optB88-vdW": 2.51, "RPBE": 3.1, "range": "0.66 eV, 25% of their mean size (0.07 eV without RPBE)", "signs": "agree"}, "entrance": "PET-MAD pressed the molecule through the layer onto the slab and lifted it off in several ways, and DFT relaxed only the highest point of the lowest one or two, with the height of its centre held and springs that keep its bonds from stretching far, which can raise it. A point whose layer then moved by over 0.8 Å is passed over, so the easiest way in may be lower. It lay 2.8 Å from the slab, and at -0.60 eV against the free molecule in rev-vdW-DF2. So no clear barrier over the gas was seen, but the potential may hide one further in. The layer moved by up to 0.5 Å in that relaxation, so a point further in may lie higher.", "rates": {"about": "By transition-state theory, at kT/h over the highest in free energy of the top and the two sides, with no tunnelling, diffusion or count of equivalent paths. Where two fragments meet, a constant is per site, and is to be multiplied by both coverages. The adsorbate's atoms vibrate harmonically on a rigid slab, with imaginary modes and those under 50 cm⁻¹ raised to that, which understates the entropy of what is loosely bound. They leave out the layer's own vibrations and the entropy of its arrangements. The products apart have no energy here, so no rise to them is counted.", "°C": [200, 300, 400], "forward": {"rev-vdW-DF2_zero_point_change_to_the_top_eV": -0.01, "rev-vdW-DF2_prefactor_over_the_top_at_300_°C_per_s": "7.8e+12", "log10_rate_constant_per_s": {"rev-vdW-DF2": [9.5, 10.1, 10.6], "r²SCAN+rVV10": [9.0, 9.7, 10.2], "optB88-vdW": [10.0, 10.5, 10.9], "RPBE": [11.2, 11.5, 11.7], "range": [2.2, 1.8, 1.5], "range_without_RPBE": [1.0, 0.8, 0.7]}}, "from_the_gas": {"about": "Of an ideal gas that is trapped at every collision, and then either leaves or takes this step, on 15 sites a nm². It assumes a free way to where the path begins, which may be a ready hole in the layer, so the real chance may be orders of magnitude lower.", "collisions_per_site_and_s_at_10_Pa": [4300.0, 3900.0, 3600.0], "log10_chance_per_collision_if_the_way_in_is_free": {"rev-vdW-DF2": [0.0, 0.0, 0.0], "r²SCAN+rVV10": [0.0, 0.0, 0.0], "optB88-vdW": [0.0, 0.0, 0.0], "RPBE": [-18.0, -16.0, -14.6], "range": [18.0, 16.0, 14.6], "range_without_RPBE": [0.0, 0.0, 0.0]}}}, "in_rev-vdW-DF2": {"apart": {"Ir(acac)(CO)2*": "Ir to 5 Ir; C to 1 Ir (×2); O to 1 Ir; C to 2 Ir"}, "along_the_path": {"before": {"eV_against_the_top_on_the_structures_mesh": -0.32, "parting_Ir1–O15_Å": 2.19, "bonded": "Ir to 5 Ir; C to 1 Ir (×2); O to 1 Ir; C to 2 Ir"}, "top": {"eV_against_the_top_on_the_structures_mesh": 0.0, "parting_Ir1–O15_Å": 2.94, "bonded": "Ir to 5 Ir; C to 1 Ir (×2); O to 1 Ir; C to 2 Ir"}, "after": {"eV_against_the_top_on_the_structures_mesh": -0.02, "parting_Ir1–O15_Å": 3.36, "bonded": "Ir to 5 Ir; C to 1 Ir (×2); O to 1 Ir; C to 2 Ir"}}, "at_the_top": {"bonds_to_the_slab_Å": {"Ir1–Ir(s)": [2.62, 2.65, 2.66, 2.67, 2.69], "C6–Ir(s)": [2.13], "O7–Ir(s)": [2.1], "C8–Ir(s)": [2.15], "C16–Ir(s)": [1.99, 2.14]}, "own_bonds_Å": {"C2–C6": 1.51, "C6–O7": 1.33, "C6–C8": 1.51, "C8–C10": 1.51, "C10–C11": 1.51, "C10–O15": 1.23, "Ir1–C16": 2.33, "C16–O17": 1.21, "Ir1–C18": 1.85, "C18–O19": 1.17}, "bader_charge_e": -1.02, "bader_charges_e": {"Ir1": 0.28, "C2": 0.03, "C6": 0.55, "O7": -1.0, "C8": -0.1, "C10": 0.95, "C11": -0.01, "O15": -1.13, "C16": 0.69, "O17": -1.14, "C18": 0.87, "O19": -1.14}, "work_function_eV": {"the_layer_alone": 3.64, "with_it": 3.94}, "wavenumbers_cm-1": "56i 49 64 66 83 96 100 118 126 133 146 148 197 214 232 241 259 346 367 381 409 452 454 491 494 515 520 545 616 667 813 845 934 951 987 1005 1105 1122 1170 1237 1319 1328 1333 1410 1412 1420 1420 1626 1655 1905 2910 2936 2968 2982 2999 3039 3050", "to_the_nearest_spectators_Å": ["O7–H(l) 2.03", "H3–H(l) 2.19", "H4–H(l) 2.62"], "structure_Å": "Ir1 0.00 0.00 0.66; C2 -4.08 3.85 2.86; H3 -4.36 4.89 2.64; H4 -4.95 3.20 2.71; H5 -3.79 3.79 3.93; C6 -2.91 3.43 2.00; O7 -2.04 4.37 1.63; C8 -2.39 2.03 2.17; H9 -3.09 1.46 2.80; C10 -1.03 2.04 2.85; C11 -1.02 1.58 4.28; H12 -1.32 0.52 4.32; H13 -0.02 1.71 4.71; H14 -1.76 2.14 4.87; O15 0.00 2.44 2.30; C16 -2.06 -0.60 1.57; O17 -2.43 -0.82 2.70; C18 0.83 -0.99 1.98; O19 1.38 -1.61 2.81; Ir(s) 0.25 -1.22 -1.68; Ir(s) -0.32 1.41 -1.58; Ir(s) 2.11 0.54 -0.79; Ir(s) -2.42 1.05 0.26; Ir(s) -1.94 -1.70 -0.09; Ir(s) -3.00 3.71 -0.11; H(l) -0.14 4.08 0.98; H(l) -5.98 5.87 1.54; H(l) -6.91 3.04 0.97"}}, "notes": ["Where a top lies below the reactants or the products, the barrier is only the rise to the higher of those.", "In RPBE the reactant lies above the free molecule at this structure, so barriers and rates from that state mean little there."], "doubts": ["Some of these results are doubtful; see the notes after them."], "notes_on_the_results": {"doubts": ["On PET-MAD 10 of 56 starts of Ir(acac)(CO)2* broke up, so it may split where it reaches the slab, as most of those starts put it in a ready hole in the layer. Its state is only the lowest that stayed whole."]}, "run_times": ["a search for a fragment's layers with the learned potential PET-MAD (200 atoms): 4,865 s on 16 vCPUs (AMD EPYC).", "anneals by molecular dynamics, and relaxations with a learned potential, and not DFT (148 atoms): 34 s on one shared H100.", "relaxations with a learned potential, and not DFT (148 atoms): 1 s on one shared H100.", "rev-vdW-DF2 relaxation of a slab in our DFT code, 4 runs (148 atoms): 391 to 1,111 s each on 16 vCPUs (AMD EPYC, Intel Xeon).", "rev-vdW-DF2 single point on a slab in our DFT code, with a search for lower electronic states, 4 runs (148 to 167 atoms): 205 to 693 s each on 16 vCPUs (AMD EPYC, Intel Xeon).", "a search for a fragment's poses with the learned potential PET-MAD (139 atoms): 2,344 s on 16 vCPUs (Intel Xeon).", "a search for a step's saddles with the learned potential PET-MAD, 2 runs (139 to 167 atoms): 1,963 to 2,694 s each on 16 vCPUs (AMD EPYC).", "a search for a fragment's poses among spectators with the learned potential PET-MAD (167 atoms): 2,755 s on 16 vCPUs (AMD EPYC).", "rev-vdW-DF2 search for a saddle and its ends in our DFT code, with the learned potential PET-MAD choosing the steps (167 atoms): 2,640 s on 16 vCPUs (AMD EPYC).", "r²SCAN+rVV10 single point on a slab in our DFT code, with a search for lower electronic states, 2 runs (148 to 167 atoms): 312 to 568 s each on 16 vCPUs (AMD EPYC, Intel Xeon).", "optB88-vdW single point on a slab in our DFT code, with a search for lower electronic states, 2 runs (148 to 167 atoms): 103 to 334 s each on 16 vCPUs (AMD EPYC, Intel Xeon).", "RPBE single point on a slab in our DFT code, with a search for lower electronic states, 2 runs (148 to 167 atoms): 74 to 127 s each on 16 vCPUs (AMD EPYC).", "rev-vdW-DF2 force constants of an adsorbate by finite differences in our DFT code, 4 runs (167 atoms): 1,193 to 2,199 s each on 16 vCPUs (AMD EPYC, Intel Xeon)."]}